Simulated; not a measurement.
{"title": "AsH₂C(CH₃)₃(g) → AsHC(CH₃)₃* + H*, at the two atoms of the upper terrace's last dimer (bare Si and bare Si) on Si(001)-2×1 with rebonded SB steps", "sort": "dissociative adsorption", "process": "epitaxy on Si from the vapour, or its doping, pretreatment or contamination", "equation": "AsH₂C(CH₃)₃(g) → AsHC(CH₃)₃* + H*", "surface": "Si(001)-2×1 with rebonded SB steps: a strip of the top layer, three dimers long, that repeats every eight surface spacings. The steps cross its dimer rows, and the lower terrace's first atoms are bonded to their edges. It is clean. The site is the two atoms of the upper terrace's last dimer (Si and Si), which are bare. In the equation, * marks a group on the surface.", "molecules": ["tert-butylarsine"], "series": [{"series": "dissociative adsorption, as the reaction changes (crystal: Si; face: (001)-2×1 with rebonded SB steps; cover of the other sites: none; at the two atoms of the upper terrace's last dimer (bare Si and bare Si))", "what_changes": "the reaction", "here": "AsH₂C(CH₃)₃(g) → AsHC(CH₃)₃* + H*"}, {"series": "dissociative adsorption, as the site changes (reaction: AsH₂C(CH₃)₃(g) → AsHC(CH₃)₃* + H*; crystal: Si; face: (001)-2×1 with rebonded SB steps; cover of the other sites: none)", "what_changes": "the site", "here": "at the two atoms of the upper terrace's last dimer (bare Si and bare Si)"}, {"series": "dissociative adsorption, as the cover of the other sites changes (reaction: AsH₂C(CH₃)₃(g) → AsHC(CH₃)₃* + H*; crystal: Si; face: (001)-2×1 with rebonded SB steps; at the two atoms of the upper terrace's last dimer (bare Si and bare Si))", "what_changes": "the cover of the other sites", "here": "none"}], "method": {"slab": "The slab has 7 atomic layers, and was built at the bulk's r²SCAN+rVV10 lattice constants. Its lowest two layers are held, as is the underside's ending of H. The top's reconstruction and cover were chosen, and weren't tested against others. For this record DFT relaxed all but the 128 held atoms of the slab's 268 (Si₂₀₄H₆₄), in a periodic cell of 15.37 by 30.75 Å at 90° (4.73 nm²) that is 27.5 Å high.", "dft": "Plane-wave PAW DFT in our DFT code, with a cutoff of 510 eV (around which the plane waves fade out), the single k-point (0.25, 0.25), Gaussian smearing of 0.02 eV and a dipole correction. Each gas is one molecule in a box, at the same cutoff. Structures were converged on r²SCAN+rVV10's own forces, to 0.03 eV/Å unless a doubt says otherwise, by our optimiser, in which a learned potential only chooses the next point. Each energy is then a single point with a search for lower electronic states, magnetic ones included. The values in HSE06-D3(BJ), rev-vdW-DF2 and RPBE are such single points on r²SCAN+rVV10's structures, and not those methods' own minima or saddles. RPBE has no dispersion term, so can put a state that dispersion binds, as it does a large adsorbed molecule, far too high.", "search": "Paths were searched with the potential PET-MAD (PET-MAD-S 1.6, learned from r²SCAN without spin), with D3(BJ) added. From 2 choices of reacting atoms it relaxed 224 poses with the bonds half made, tried to climb from 32 of them to saddles, and drove the bonds from 20 other starts, and found 20 paths, repeats included. Some of those tries were on this slab with its other bare atoms of group IV capped by H, since the potential can let them catch the fragments. A saddle from there was only a first guess on the bare slab. 3 of the lowest paths were then tried in DFT. The record gives one that runs downhill from the gas if there is one, and otherwise the lowest, preferring those without side reactions. Each saddle has a negative curvature in DFT, and was followed down on both sides. A lower path, or another reaction altogether, may exist. Any barrier between the gas and the path's start wasn't searched for in DFT.", "zero_point_terms": "They are harmonic, from the vibrations of 11 atoms at and around the reacting bonds, with all the others held. Each is for r²SCAN+rVV10's own states, and needn't suit a method whose value is between others. None is given for a value whose free molecule isn't wholly among those atoms. ", "warnings": "The optimiser's points go through the program's interface for dynamics, which can warn of a trajectory's energy whenever the search jumps to an unrelated structure. A real change of electronic state at a given structure shows against its single point, and is then listed as a doubt."}, "known_errors": ["This sort of step missed our check against measurements. Against 3 measured activation energies of hydrides' and HCl's sticking on Si(001) and Ge(001), with zero-point terms added and the lowest of our mechanisms for each, r²SCAN+rVV10 was off by 0.33 eV on average (98% of their mean size), and too low in each. On the same structures the error was 0.26 eV (77%) in HSE06-D3(BJ), 0.21 eV (62%) in rev-vdW-DF2, 0.19 eV (57%) in RPBE. An apparent activation energy of sticking is only a rough measure of the saddle's energy from the gas.", "In 94 random steps of this kind, a second search with two to four times the tries found a path more than 0.1 eV lower, or one with no barrier, in 6, where barriers averaged 1.0 eV. Six slower ones hadn't ended, and neither search can find a mechanism that wasn't among its routes.", "On our structures, mostly of non-metals, VASP's single points repeated 133 of r²SCAN+rVV10's barriers to 0.008 eV on average (1% of their mean size), and 159 reaction energies to 0.012 eV (1%). A finer k-mesh moved such values by under 0.01 eV on average (under 1%), and by 0.17 eV at most.", "Energies are electronic ones, extrapolated to no smearing, with no zero-point, thermal or entropy terms and no spin–orbit coupling. They hold for this slab and coverage, and the slab's size wasn't varied for this case."], "doubts": ["Some of these results are doubtful; see the notes after them."], "reacting_bonds": {"site_and_mechanism": "AsHC(CH₃)₃ goes to a surface Si atom and H to the other", "bonds_to_form": ["As269–Si4", "H283–Si3"], "bonds_to_break": ["As269–H283"]}, "outcome": "One saddle was found on the path.", "values": [{"quantity": "barrier", "definition": "The energy of the saddle less that of the adsorbed complex. The path itself starts 0.38 eV above the latter, and no barrier between those two was calculated.", "eV": {"r²SCAN+rVV10": 0.85, "HSE06-D3(BJ)": 0.93, "rev-vdW-DF2": 0.75, "RPBE": 0.64}, "agreement": "The slab's 3 methods with dispersion span 0.18 eV, or 21% of r²SCAN+rVV10's value.", "zero_point_term_to_add_eV": {"r²SCAN+rVV10": -0.07}}, {"quantity": "saddle's energy from the gas", "definition": "The energy of the saddle less that of the reactants apart. It's negative where the saddle lies below the gas's level.", "eV": {"r²SCAN+rVV10": -0.79, "HSE06-D3(BJ)": -0.99, "rev-vdW-DF2": -0.68, "RPBE": -0.09}, "agreement": "The slab's 3 methods with dispersion agree on the sign, and span 0.31 eV, or 39% of r²SCAN+rVV10's value. RPBE, without dispersion, has the same sign as r²SCAN+rVV10."}, {"quantity": "reverse barrier", "definition": "The energy of the saddle less that of the path's end.", "eV": {"r²SCAN+rVV10": 1.73, "HSE06-D3(BJ)": 1.68, "rev-vdW-DF2": 1.6, "RPBE": 1.43}, "agreement": "The slab's 3 methods with dispersion span 0.13 eV, or 8% of r²SCAN+rVV10's value.", "zero_point_term_to_add_eV": {"r²SCAN+rVV10": -0.07}}, {"quantity": "adsorption energy", "definition": "The energy of the adsorbed complex less that of the reactants apart. It's negative where the gas binds, before it reacts. Only places near the reacting sites were searched.", "eV": {"r²SCAN+rVV10": -1.64, "HSE06-D3(BJ)": -1.91, "rev-vdW-DF2": -1.44, "RPBE": -0.72}, "agreement": "The slab's 3 methods with dispersion agree on the sign, and span 0.47 eV, or 29% of r²SCAN+rVV10's value. RPBE, without dispersion, has the same sign as r²SCAN+rVV10."}, {"quantity": "reaction energy", "definition": "The energy of the path's end less that of the reactants apart. It's negative where the step releases energy. The product is the minimum in which this path ends, and may not be the lowest.", "eV": {"r²SCAN+rVV10": -2.52, "HSE06-D3(BJ)": -2.66, "rev-vdW-DF2": -2.29, "RPBE": -1.51}, "agreement": "The slab's 3 methods with dispersion agree on the sign, and span 0.37 eV, or 15% of r²SCAN+rVV10's value. RPBE, without dispersion, has the same sign as r²SCAN+rVV10."}, {"quantity": "reaction energy to the lowest product found", "definition": "The same equation's energy, to the lowest product of a separate search over sites and conformers, which a learned potential proposed and DFT relaxed. No path to that product was calculated. This case's series take this value. Its route or site, before it relaxed: AsHC(CH₃)₃ goes to a surface Si atom and H to the other. In it Si3 is bonded to H283, Si4, Si27 and Si31; Si4 is bonded to As269, Si3, Si28 and Si32; As269 is bonded to H284, C270 and Si4; H283 is bonded to Si3.", "eV": {"r²SCAN+rVV10": -2.59, "HSE06-D3(BJ)": -2.76, "rev-vdW-DF2": -2.37, "RPBE": -1.65}, "agreement": "The slab's 3 methods with dispersion agree on the sign, and span 0.39 eV, or 15% of r²SCAN+rVV10's value. RPBE, without dispersion, has the same sign as r²SCAN+rVV10."}], "rate_constants": {"about": "log₁₀ of rates in s⁻¹ over one saddle at one site, by harmonic transition-state theory. Each takes its method's energies, and r²SCAN+rVV10's quantum vibrations of the atoms that the zero-point terms cover, with those under 50 cm⁻¹ raised to that. The spread is that of the methods with dispersion. It isn't the whole error, since tunnelling, other paths, anharmonic motion and the other atoms' entropy are left out. None is given where a barrier is too low for the theory, or from a molecule that the method binds by under 3kT. They haven't been checked against measurements, and aren't rates of growth or etching.", "tables": [{"of": "From the adsorbed complex over the saddle. The molecule can desorb instead, so this doesn't rank gases by how readily they react. ", "rates": [{"celsius": 400, "log10_per_second": {"r²SCAN+rVV10": 6.7, "HSE06-D3(BJ)": 6.1, "rev-vdW-DF2": 7.4, "RPBE": 8.3}, "spread_in_decades": 1.3}, {"celsius": 600, "log10_per_second": {"r²SCAN+rVV10": 8.1, "HSE06-D3(BJ)": 7.6, "rev-vdW-DF2": 8.6, "RPBE": 9.3}, "spread_in_decades": 1.0}, {"celsius": 800, "log10_per_second": {"r²SCAN+rVV10": 8.9, "HSE06-D3(BJ)": 8.6, "rev-vdW-DF2": 9.4, "RPBE": 10.0}, "spread_in_decades": 0.8}, {"celsius": 1000, "log10_per_second": {"r²SCAN+rVV10": 9.5, "HSE06-D3(BJ)": 9.3, "rev-vdW-DF2": 9.9, "RPBE": 10.4}, "spread_in_decades": 0.6}]}, {"of": "Backwards from the path's end over the saddle.", "rates": [{"celsius": 400, "log10_per_second": {"r²SCAN+rVV10": 0.7, "HSE06-D3(BJ)": 1.1, "rev-vdW-DF2": 1.6, "RPBE": 3.0}, "spread_in_decades": 0.9}, {"celsius": 600, "log10_per_second": {"r²SCAN+rVV10": 3.6, "HSE06-D3(BJ)": 3.9, "rev-vdW-DF2": 4.3, "RPBE": 5.4}, "spread_in_decades": 0.7}, {"celsius": 800, "log10_per_second": {"r²SCAN+rVV10": 5.4, "HSE06-D3(BJ)": 5.7, "rev-vdW-DF2": 6.0, "RPBE": 6.9}, "spread_in_decades": 0.6}, {"celsius": 1000, "log10_per_second": {"r²SCAN+rVV10": 6.7, "HSE06-D3(BJ)": 6.9, "rev-vdW-DF2": 7.2, "RPBE": 7.9}, "spread_in_decades": 0.5}]}]}, "notes": ["HSE06-D3(BJ)'s values are less sure, since the program warned of the surface before the step, the saddle, the path's end and the adsorbed complex (dispersion reference change)."], "states": {"about": "All of these are r²SCAN+rVV10's, unless a key names another method. An atom's number is its place in the cell, and a bonded neighbour is any atom within about 1.3 times the sum of the covalent radii, which at a saddle can be a mere contact. Energies count from the surface before the step, with any arriving gas far away. An imaginary wavenumber is from DFT's curvature along a direction that the optimiser's model gave, so its size is a lower limit. Stiff vibrations are the harmonic ones above 1300 cm⁻¹, of the atoms around the reacting bonds alone. Bader's charges are left out where their basins were doubtful, and on a slab with covalent bonds between like atoms, where their signs can mislead. Löwdin's are on another scale, and are too positive by the electrons that their orbitals miss, as their mean shows. Atoms' moments are Hirshfeld's. A slab's gap and edges are those of the whole thin slab at its k-points, surface states and underside included, so they aren't the material's own. Those points omit Γ, so they can overstate even the slab's gap, and serve only to compare states. Where a molecule has no bound empty level, its LUMO is a state of its box. The dipole is the whole cell's, and is positive where its positive end is on top.", "in_order": [{"state": "the surface before the step", "is": "a minimum", "bonded_neighbours_Å": {"Si3": "Si4 2.31, Si27 2.44, Si31 2.46", "Si4": "Si3 2.31, Si28 2.35, Si32 2.43, Si59 2.86"}, "loewdin_charges_e": {"Si3": -0.09, "Si4": 0.18, "mean of all atoms": 0.04}, "gap_eV": {"r²SCAN+rVV10": 0.39, "HSE06-D3(BJ)": 0.65}, "band_edges_from_the_vacuum_eV": {"r²SCAN+rVV10": {"highest_filled": -5.05, "lowest_empty": -4.66}, "HSE06-D3(BJ)": {"highest_filled": -5.15, "lowest_empty": -4.49}}, "dipole_e_Å": -0.39}, {"state": "the arriving gas", "is": "a molecule of AsC₄H₁₁", "lengths_Å": {"As269–H283": 1.52}, "stiff_vibrations_per_cm": [2159, 2173], "bonded_neighbours_Å": {"As269": "H284 1.52, H283 1.52, C270 2.01", "H283": "As269 1.52"}, "loewdin_charges_e": {"As269": 0.2, "H283": 0.0, "mean of all atoms": 0.03}, "homo_lumo_gap_eV": {"r²SCAN+rVV10": 5.76, "HSE06-D3(BJ)": 5.99}}, {"state": "the adsorbed complex", "is": "a minimum off the path, the lowest that was found with the gas whole, which may lie at another site", "energy_eV": -1.64, "lengths_Å": {"As269–H283": 1.5, "As269–Si24": 2.41, "As269–Si55": 3.8}, "stiff_vibrations_per_cm": [2238, 2261], "bonded_neighbours_Å": {"Si24": "Si55 2.39, Si56 2.39, Si28 2.51, As269 2.41", "Si55": "Si91 2.33, Si24 2.39, Si23 2.41, Si87 2.44", "As269": "H284 1.50, H283 1.50, C270 1.99, Si24 2.41", "H283": "As269 1.50"}, "loewdin_charges_e": {"Si24": 0.09, "Si55": 0.03, "As269": 0.55, "H283": 0.05, "mean of all atoms": 0.04}, "gap_eV": {"r²SCAN+rVV10": 0.35, "HSE06-D3(BJ)": 0.63}, "dipole_e_Å": 0.52, "other_bonds_since_the_reactants": "Si1–Si57, Si3–Si59 and Si24–As269 formed, and Si2–Si57 and Si4–Si59 parted"}, {"state": "the path's start", "is": "a minimum", "energy_eV": -1.26, "lengths_Å": {"As269–Si4": 2.42, "H283–Si3": 3.54, "As269–H283": 1.5}}, {"state": "the saddle", "is": "a saddle", "energy_eV": -0.79, "lengths_Å": {"As269–Si4": 2.39, "H283–Si3": 2.17, "As269–H283": 1.63}, "angles_deg": {"H283–As269–Si4": 86, "As269–H283–Si3": 112}, "imaginary_wavenumber_per_cm": 751, "stiff_vibrations_per_cm": [1519, 2204], "bonded_neighbours_Å": {"Si3": "Si4 2.42, Si27 2.46, Si31 2.47", "Si4": "As269 2.39, Si3 2.42, Si28 2.42, Si32 2.43", "As269": "H284 1.51, H283 1.63, C270 2.03, Si4 2.39", "H283": "As269 1.63"}, "loewdin_charges_e": {"Si3": -0.13, "Si4": 0.07, "As269": 0.39, "H283": 0.05, "mean of all atoms": 0.04}, "gap_eV": {"r²SCAN+rVV10": 0.4, "HSE06-D3(BJ)": 0.68}, "dipole_e_Å": 0.45}, {"state": "the path's end", "is": "a minimum", "energy_eV": -2.52, "lengths_Å": {"As269–Si4": 2.38, "H283–Si3": 1.49, "As269–H283": 3.26}, "stiff_vibrations_per_cm": [2133, 2157], "bonded_neighbours_Å": {"Si3": "H283 1.49, Si4 2.41, Si27 2.42, Si31 2.44", "Si4": "As269 2.38, Si3 2.41, Si28 2.44, Si32 2.47", "As269": "H284 1.52, C270 2.01, Si4 2.38", "H283": "Si3 1.49"}, "loewdin_charges_e": {"Si3": 0.18, "Si4": 0.09, "As269": 0.15, "H283": -0.04, "mean of all atoms": 0.04}, "moments_muB": {"cell": 0.0, "Si8": -0.22, "Si7": 0.2}, "gap_eV": {"r²SCAN+rVV10": 0.36, "HSE06-D3(BJ)": 0.64}, "dipole_e_Å": -0.08, "other_bonds_since_the_reactants": "Si4–Si59 parted"}]}, "structures": {"about": "Positions in Å of the reacting groups and the atoms that hold them, with the vacuum along +z. The slab is periodic in its plane, so two bonded atoms may be printed a cell apart. The minima and saddles are r²SCAN+rVV10's.", "the path's start": "Si3 8.25 15.00 15.15; Si4 10.64 15.04 14.72; Si27 7.74 13.19 13.56; Si28 11.44 13.03 13.61; Si31 7.79 17.04 13.83; Si32 11.39 17.21 13.81; As269 11.06 15.22 17.09; C270 12.85 15.34 17.94; C271 13.57 14.04 17.60; H272 14.59 14.07 18.00; H273 13.07 13.17 18.02; H274 13.66 13.89 16.52; C275 13.54 16.56 17.34; H276 14.56 16.63 17.74; H277 13.62 16.49 16.26; H278 13.01 17.48 17.59; C279 12.66 15.49 19.44; H280 13.65 15.55 19.92; H281 12.12 16.40 19.70; H282 12.14 14.63 19.88; H283 10.37 14.13 17.85; H284 10.34 16.42 17.63", "the saddle": "Si3 8.35 15.01 15.08; Si4 10.75 15.06 14.71; Si27 7.75 13.17 13.56; Si28 11.46 13.04 13.59; Si31 7.79 17.06 13.84; Si32 11.41 17.21 13.80; As269 10.80 15.08 17.10; C270 12.49 14.66 18.15; C271 13.07 13.38 17.56; H272 13.99 13.13 18.09; H273 12.38 12.54 17.66; H274 13.32 13.50 16.51; C275 13.41 15.85 17.93; H276 14.37 15.66 18.42; H277 13.63 16.01 16.87; H278 13.00 16.77 18.35; C279 12.12 14.50 19.62; H280 13.03 14.30 20.20; H281 11.66 15.40 20.02; H282 11.44 13.66 19.77; H283 9.23 14.66 17.04; H284 10.57 16.54 17.43", "the path's end": "Si3 8.38 15.01 14.90; Si4 10.79 14.99 14.96; Si27 7.74 13.14 13.51; Si28 11.43 13.06 13.62; Si31 7.78 17.11 13.80; Si32 11.41 17.11 13.85; As269 10.92 14.82 17.34; C270 12.84 15.20 17.80; C271 13.62 13.95 17.43; H272 14.68 14.06 17.70; H273 13.24 13.07 17.95; H274 13.58 13.75 16.36; C275 13.39 16.43 17.09; H276 14.43 16.61 17.39; H277 13.38 16.30 16.01; H278 12.81 17.32 17.33; C279 12.86 15.42 19.31; H280 13.90 15.57 19.64; H281 12.29 16.30 19.60; H282 12.47 14.55 19.85; H283 7.84 15.01 16.29; H284 10.42 16.25 17.50"}, "notes_on_the_results": {"doubts": ["In at least one state a bare dimer is flat, with opposed spins, where the clean face's are buckled. The values may include that change, whose sign depends on the method.", "Each slab's structure was made without spin, and wasn't made again where a single point found a lower state, to keep the steps buckled. ", "The program warned of the lowest product in HSE06-D3(BJ) (dispersion reference change).", "By the adsorbed complex, Si1–Si57 formed, and Si2–Si57 and Si4–Si59 parted too. The equation doesn't show that, and the energies include it.", "The single point of the path's end has a force of 0.17 eV/Å, where the run that made its structure had 0.02. That run had no spin, and the single point has moments."]}, "run_times": ["relaxations with the learned potential PET-MAD and D3(BJ) (268 atoms): 100 s on 8 vCPUs (AMD EPYC).", "r²SCAN+rVV10 relaxation in our DFT code, with the learned potential PET-MAD choosing the steps, 12 runs (268 to 284 atoms): 184 to 1,390 s each on 16 vCPUs (AMD EPYC, Intel Xeon).", "a run of our DFT code that needed more memory, 17 runs (268 to 284 atoms): 148 to 563 s each on 16 vCPUs (AMD EPYC, AMD EPYC 9755, Intel Xeon, Intel Xeon 6975P-C).", "r²SCAN+rVV10 single point in our DFT code, with a search for lower electronic states, 15 runs (268 to 284 atoms): 378 to 3,903 s each on 32 vCPUs (AMD EPYC, AMD EPYC 9755, Intel Xeon, Intel Xeon 6975P-C).", "search for the step's paths with the learned potential PET-MAD and D3(BJ), 2 runs (284 to 310 atoms): 4,011 to 5,988 s each on 16 vCPUs (AMD EPYC, Intel Xeon).", "r²SCAN+rVV10 relaxation of a molecule in our DFT code, with the learned potential PET-MAD choosing the steps (16 atoms): 36 s on 8 vCPUs (AMD EPYC).", "r²SCAN+rVV10 single point of a molecule in our DFT code, with a search for lower electronic states (16 atoms): 24 s on 8 vCPUs (AMD EPYC).", "r²SCAN+rVV10 search for saddles and their ends in our DFT code, with the learned potential PET-MAD choosing the steps (284 atoms): 5,266 s on 16 vCPUs (AMD EPYC).", "search for the lowest product with the learned potential PET-MAD and D3(BJ) (284 atoms): 904 s on 16 vCPUs (Intel Xeon).", "rev-vdW-DF2 single point in our DFT code, with a search for lower electronic states, 2 runs (268 to 284 atoms): 304 to 654 s each on 32 vCPUs (AMD EPYC, Intel Xeon Platinum 8375C).", "RPBE single point in our DFT code, with a search for lower electronic states, 2 runs (268 to 284 atoms): 730 to 1,287 s each on 16 vCPUs (AMD EPYC, AMD EPYC 9755).", "HSE06-D3(BJ) single point in our DFT code, with a search for lower electronic states (284 atoms): 85 s on one H100.", "rev-vdW-DF2 single point of a molecule in our DFT code, with a search for lower electronic states (16 atoms): 18 s on 8 vCPUs (AMD EPYC).", "RPBE single point of a molecule in our DFT code, with a search for lower electronic states (16 atoms): 15 s on 8 vCPUs (AMD EPYC).", "HSE06-D3(BJ) single point of a molecule in our DFT code, with a search for lower electronic states (16 atoms): 27 s on 8 vCPUs (AMD EPYC).", "HSE06-D3(BJ) single point in our DFT code, with a search for lower electronic states (268 atoms): 69 s on one H200.", "rev-vdW-DF2 single points on 3 structures in our DFT code, with a search for lower electronic states (284 atoms): 1,076 s on 32 vCPUs (Intel Xeon).", "RPBE single points on 3 structures in our DFT code, with a search for lower electronic states (284 atoms): 1,797 s on 32 vCPUs (Intel Xeon).", "HSE06-D3(BJ) single points on 3 structures in our DFT code, with a search for lower electronic states (284 atoms): 287 s on one H100.", "r²SCAN+rVV10 force constants by finite differences in our DFT code, 4 runs (268 to 284 atoms): 1,873 to 2,905 s each on 16 vCPUs (AMD EPYC).", "r²SCAN+rVV10 force constants by finite differences in our DFT code (16 atoms): 74 s on 8 vCPUs (AMD EPYC)."]}